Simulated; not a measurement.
{"fragment": "cyclo[C(CH)CCHCHCH]", "formula": "C6H4", "face": "ZrSi₂(021)", "about": "Part of a network of reactions for the thermal atomic layer deposition of ZrSi2 on itself. The slab was cut from the crystal at rev-vdW-DF2's lattice (a = 3.698, b = 14.789, c = 3.674 Å), and is 8.9 Å thick, with its lowest 56% of atoms held and Si outermost. In rev-vdW-DF2 it had the lowest surface energy, by only 2.8%, of 36 endings of 9 low-index faces that aren't polar, each in its smallest cell, at chemical potentials midway between those of the film's equilibria with its two neighbouring solids. In rev-vdW-DF2's tests of this slab with Cl, CO and an adatom, a finer k-mesh than the energies' moved an energy of adsorption by up to 0.02 eV (1.3%), a wider cell (where the site was the same) by 0.03 eV (2.3%), and more held layers by 0.10 eV (7.1%), where the percentages are of those energies' mean size. By rev-vdW-DF2's static energies this ending would take up more Si even at the film's Si-poor limit, so a lone fragment here binds to a face that would probably be partly covered.", "method": "Plane-wave PAW DFT. rev-vdW-DF2 made the structures and vibrations, from starts that learned potentials proposed, and r²SCAN+rVV10, optB88-vdW and RPBE are single points on those structures. optB88-vdW is close kin to rev-vdW-DF2, so their agreement shows little, and RPBE has no dispersion, so it binds large fragments too weakly. A star marks what is adsorbed. Each fragment is alone in its cell on a clean face, where a film that grows is crowded and rough. Energies are electronic, with no zero-point energy unless they say so. The slab is Zr18Si36, with its lowest 30 atoms held, in a cell of 0.92 nm² by 25 Å, with a dipole correction. Its k-mesh is 2×2 shifted for structures and 3×3 for energies, which are extrapolated from a Gaussian smearing of 0.2 eV. Each energy had a search for lower electronic states. rev-vdW-DF2's also tested for a magnet, and the other methods have spin only where it found one. Free molecules and solids were relaxed in rev-vdW-DF2 too, in cells and meshes of their own, and each method has one cutoff for them and the slab. Atoms count as bonded within 1.22 times the sum of their covalent radii plus 0.1 Å, and hollows of different stacking aren't told apart. Wavenumbers are with the slab held still, so by the reduced mass the stretch of a bond to one of its atoms is too low, by up to about half where that atom is much the lighter.", "search": "The learned potential PET-MAD relaxed 112 starts, which were made by docking it at random sites. It then tried 96 changes to the lowest. Another learned potential relaxed 144 more starts. DFT relaxed 2 of the proposed structures.", "known_errors": ["Against 9 binding energies of H, O and small molecules on Ru, Rh and Ir, derived from measurements, the mean absolute error was 0.33 eV (29% of the mean size) in rev-vdW-DF2, 0.49 (43%) in r²SCAN+rVV10, 0.33 (29%) in optB88-vdW and 0.29 (25%) in RPBE. In rev-vdW-DF2, all of them were too strong. RPBE's error is mostly that of NH₃ and two alkanes, which it binds too weakly or not at all. In rev-vdW-DF2, 7 differences between them of over 0.2 eV (0.61 on average) were 25% off, and 100% had the right sign. So rev-vdW-DF2 missed our pass mark (0.2 eV and 25%, with differences under 50% off and 85% right in sign). Trends between faces are barely tested. No measured case had a halogen, a precursor or a large ligand, or was on Mo or a compound.", "A random 75 early fragments were searched again, about three times as hard and from another seed. In rev-vdW-DF2 that found a state over 0.1 eV lower (3% of a mean formation energy) in 6 of them, by at most 0.8 eV. The larger ones among them had had about 50 to 65 starts on PET-MAD, where later ones have 112."], "first_starts_that_became_something_else_on_PET-MAD": {"[C]1[C]2[CH][CH][CH][CH]12*": 1, "[CH]1[CH][C]2[CH][C]2[CH]1*": 1}, "formation_energy_eV": {"reaction": "6 CH4(g) → cyclo[C(CH)CCHCHCH]* + 10 H2(g)", "rev-vdW-DF2": 5.87, "r²SCAN+rVV10": 6.75, "optB88-vdW": 5.84, "RPBE": 7.7, "range": "1.86 eV, 28% of their mean size (0.91 eV without RPBE)", "signs": "agree"}, "in_rev-vdW-DF2": {"bonded": "C to 1 Si and 1 Zr (×2); C to 1 Zr", "bonds_to_the_slab_Å": {"C1–Si(s)": [1.83], "C1–Zr(s)": [2.51], "C4–Si(s)": [1.89], "C4–Zr(s)": [2.49], "C5–Zr(s)": [2.75]}, "own_bonds_Å": {"C1–C3": 1.41, "C3–C4": 1.5, "C4–C5": 1.42, "C5–C7": 1.44, "C3–C9": 1.45, "C7–C9": 1.38}, "bader_charge_e": -1.93, "bader_charges_e": {"C1": -0.95, "C3": -0.05, "C4": -0.87, "C5": -0.14, "C7": -0.04, "C9": -0.05}, "work_function_eV": {"clean": 4.95, "with_it": 4.46}, "d_band_centre_of_the_bonded_atoms_when_clean_eV": 1.31, "largest_move_of_a_slab_atom_Å": 0.24, "wavenumbers_cm-1": "101 138 181 239 274 325 357 556 608 630 709 725 741 777 798 877 946 1033 1061 1080 1170 1227 1309 1338 1389 1470 2986 3103 3112 3130", "poses_and_their_eV_above_it_on_the_structures_mesh": [["C to 1 Si and 1 Zr (×2); C to 1 Zr", 0.0], ["C to 1 Si and 2 Zr; C to 1 Zr; C to 1 Si and 1 Zr; C to 1 Si", 0.33]], "structure_Å": "C1 0.00 0.00 0.86; H2 -0.71 -0.56 1.49; C3 0.28 1.31 1.31; C4 1.30 2.30 0.83; C5 1.11 3.45 1.63; H6 1.79 4.31 1.64; C7 0.07 3.21 2.59; H8 -0.26 3.93 3.34; C9 -0.40 1.93 2.42; H10 -1.21 1.46 2.97; Zr(s) -1.53 0.72 -1.00; Si(s) 0.80 -0.86 -0.55; Zr(s) 0.45 3.71 -1.03; Si(s) 2.67 2.06 -0.45"}, "run_times": ["a search for a fragment's poses with the learned potential PET-MAD (64 atoms): 702 s on 16 vCPUs (Intel Xeon).", "relaxations with a learned potential, and not DFT (64 atoms): 26 s on one shared H100.", "rev-vdW-DF2 relaxation of a slab, 3 runs (54 to 64 atoms): 18 to 107 s each on 16 vCPUs (AMD EPYC, Intel Xeon).", "rev-vdW-DF2 single point on a slab, with a search for lower electronic states, 3 runs (54 to 64 atoms): 11 to 175 s each on 16 vCPUs (AMD EPYC, Intel Xeon).", "r²SCAN+rVV10 single point on a slab, with a search for lower electronic states, 2 runs (54 to 64 atoms): 65 to 105 s each on 16 vCPUs (AMD EPYC, Intel Xeon).", "optB88-vdW single point on a slab, with a search for lower electronic states, 2 runs (54 to 64 atoms): 50 to 163 s each on 16 vCPUs (Intel Xeon).", "RPBE single point on a slab, with a search for lower electronic states, 2 runs (54 to 64 atoms): 16 to 39 s each on 16 vCPUs (AMD EPYC, Intel Xeon).", "rev-vdW-DF2 force constants of an adsorbate by finite differences in the DFT code, 2 runs (64 atoms): 188 to 526 s each on 16 vCPUs (AMD EPYC, Intel Xeon)."]}